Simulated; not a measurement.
{"defect": "Si in place of Ti", "place": "in the electrode's outer plane at interface 1", "stack": "monoclinic HfO₂(010) between TiN(001) electrodes with 7.5 more O per nm²", "series": ["The electrode's outermost Ti site at interface 1, in a stack of monoclinic HfO₂(010) between TiN(001) electrodes with 7.5 more O per nm², by what takes it", "Si in place of Ti, in a stack of monoclinic HfO₂(010) between TiN(001) electrodes with 7.5 more O per nm², by its depth"], "model": "The clean cell has 304 atoms and an area of 107 Å², with sides of 10.6 and 10.7 Å. It repeats the electrode and the oxide with no vacuum, so it's a shorted capacitor with two interfaces, whose outer planes of metal are 21.9 Å apart. The electrode is 5 atomic planes of rock-salt TiN(001). It's strained by +2.5% and −3.0% in the plane, to fit the oxide, which has r²SCAN's lattice. The oxide has 8 O atoms beyond its formula for each interface. From interface 1 to 2, its planes of 8 cations have 16, 16, 16, 16, 16, 16, 16 and 16 O atoms before, between and after them. The learned potential PET-MAD annealed its faces from 2200 K, with springs that kept the electrode whole and the layers from mixing. r²SCAN took the lowest of 3 such stacks, tried 14 local disturbances on it (none of the last round lowered it by over 0.06 eV), and relaxed its atoms and period. It is one model, and a real interface has many structures.", "method": "Plane-wave PAW DFT, with waves that fade out about a cutoff of 510 eV and end at 561, a shifted 2×2×1 k-mesh and 0.2 eV of Gaussian smearing, extrapolated to none. The meta-GGA r²SCAN relaxed all the atoms. The screened hybrid HSE06, the meta-GGA LAK and the GGA PBEsol are single points on its structures. Each functional's last run had a search for lower electronic states, and a free spin unless a note says otherwise. A hybrid gives the oxide the widest gap of these, and is the least suited to the metal. The learned potential PET-MAD relaxed 16 starts at this site. r²SCAN relaxed 3 of the resulting forms. Before r²SCAN's lowest form was chosen, another learned potential relaxed 64 distortions of the best so far, and r²SCAN relaxed 2 of the new forms that it gave. The lattice is the clean stack's. Every formation energy includes r²SCAN's step to a 4×4×1 mesh, which is +0.01 eV. The oxide's band edges are its bulk's in the same functional, lined up by the potential at its inner atoms. The cell is neutral, so any charge on the defect comes from the electrodes, whose Fermi level sets it. Every value is for this cell's 9.4 × 10¹³ defects per cm², with no correction to a lone defect. Inside the oxide that density favours smaller charges, lowers a positive defect's levels and raises a negative one's. No value has vibrations or temperature.", "known_errors": "Against 10 measured barriers for electrons, in stacks with stoichiometric interfaces, HSE06 was 1.34 eV off on average (42% of their size), mostly too low. That failed our check, as it did no better between like cases than predicting no change. Against 8 measured barriers for electrons, in stacks with oxidised interfaces, HSE06 was 0.80 eV off on average (25% of their size), mostly too low. That failed our check, as it did no better between like cases than predicting no change. A defect's shift of the barrier had the measured sign in 9 of 9 cases in HSE06, as a median over sites, though 7 of those medians were under 0.1 eV. No formation energy or size of a shift was checked. Where this model's barriers differ from a real gate's, a defect inside the oxide can take another charge there, and its energy differs by about its charge times that. In r²SCAN, doubling the cell's area (at one k-point) lowered the formation energies of charged defects inside the oxide by 0.07 to 0.21 eV in HfO₂ (four cases, averaging 3.5% of their mean size) and by 0.4 to 0.5 eV in SiO₂ (three, 23%). It moved two in amorphous Al₂O₃ by −0.1 and +0.7 eV, the second of which had rebuilt the small cell's glass, and two at an interface by up to 0.06 eV. A harder search, from other random starts, agreed within 0.02 eV in 22 of 23 sampled cases, and lowered one O vacancy in a glass by 1.4 eV (23%). Both used only PET-MAD. Further starts from another learned potential lowered 5 of 50 cases by over 0.1 eV, by a median of 0.4 eV (19%) and up to 4.8, and the method says whether this case had those. No search annealed, so a lower form can still be missed, above all in a glass.", "notes": ["The barrier's shift is this form's, and not the defect's in general. In r²SCAN another form is 0.10 eV higher, and at this cell's density shifts it by −0.15 eV instead of −0.05.", "In HSE06 the spins of far atoms differ from the clean stack's, which adds noise to that energy."], "conventions": "A formation energy exchanges atoms with Si and hcp Ti. A solid element has its r²SCAN structure and no spin, and a hybrid's energy for a metal is a doubtful zero. Edges and peaks count from the Fermi level, and the near atoms' places from the defect, with z rising through the oxide from interface 1 to 2. The barrier runs from the Fermi level to the oxide's conduction edge. The bands' shift fades towards a far electrode because the two are shorted. The barrier's shift follows that of the bands back to the nearer interface, and a positive one raises the electrode's effective work function.", "the_site_in_the_clean_stack_in_r²SCAN": [{"atom": "Ti104", "bonds_angstrom": ["O 1.93", "N 2.07", "N 2.13", "N 2.16", "N 2.16", "N 2.25"], "bader_charge": 2.07}], "formation_energy_eV": {"HSE06": 2.78, "LAK": 2.96, "r²SCAN": 2.86, "PBEsol": 2.63}, "electron_barrier_of_the_clean_interface_eV": {"HSE06": 2.23, "LAK": 2.04, "r²SCAN": 1.93, "PBEsol": 1.67}, "shift_of_that_barrier_eV": {"HSE06": -0.07, "LAK": -0.04, "r²SCAN": -0.05, "PBEsol": -0.05}, "agreement_of_the_functionals": {"formation_energy": "the same sign in all, with a spread of 0.33 eV, or 12% of its mean size", "shift_of_the_barrier": "the same sign in all, with a spread of 0.03 eV"}, "relaxed_structure": {"r²SCAN": {"bonds_angstrom": {"Si305": {"O290": 1.66, "N97": 1.78, "N100": 1.78, "N98": 1.79}}, "new_bonds_between_host_atoms_angstrom": {"N99–Ti103": 2.41, "N100–Ti103": 2.49, "Ti111–O126": 2.31}, "broken_bonds_angstrom": {"N100–Ti111": 3.06}, "largest_move_of_a_host_atom_angstrom": {"within 5 Å": 0.64, "beyond": 0.24}, "near_atoms_angstrom": {"Si305": [0.0, 0.0, 0.0], "O290": [-0.13, -0.08, 1.66], "N97": [0.37, 1.65, -0.53], "N100": [1.56, -0.74, -0.42], "N98": [-1.7, -0.1, -0.54], "N74": [0.08, -0.49, -2.7], "Ti115": [-1.72, 2.2, -0.41], "Ti103": [2.39, 1.49, 0.31], "N101": [-0.25, -2.78, -0.54], "O121": [2.39, 0.48, 1.93], "Ti76": [0.41, 1.64, -2.62], "Ti105": [-2.17, -2.23, -0.3], "O289": [-1.55, 2.37, 1.36], "Ti85": [2.05, -0.87, -2.26], "O125": [0.68, -2.54, 1.86], "Ti77": [-1.94, -0.08, -2.58], "Hf132": [-1.39, 1.05, 2.8]}}}, "other_minima_without_the_electronic_search": {"r²SCAN": [{"eV_higher": 0.1, "bonded_to": "two N and two O"}, {"eV_higher": 0.26, "bonded_to": "two N and two O"}]}, "electrons": {"HSE06": {"oxide_edges_nearest_the_defect_in_the_clean_stack_eV": {"valence": -3.45, "conduction": 2.23}, "bader_charges": {"Si305": 3.14, "O290": -1.52, "N97": -1.94, "N100": -1.84, "N98": -1.96}, "their_changes_from_the_clean_stack": {"O290": -0.22, "N97": -0.25, "N100": -0.23, "N98": -0.26}, "spin_on_the_near_atoms_muB": 0.17, "shift_of_the_oxide's_bands_eV_by_distance_from_that_interface": {"5 Å": -0.06, "8 Å": -0.05, "11 Å": -0.04, "14 Å": -0.03, "17 Å": -0.02}}, "LAK": {"oxide_edges_nearest_the_defect_in_the_clean_stack_eV": {"valence": -2.76, "conduction": 2.04}, "bader_charges": {"Si305": 3.2, "O290": -1.53, "N97": -1.95, "N100": -1.85, "N98": -1.97}, "their_changes_from_the_clean_stack": {"O290": -0.23, "N97": -0.27, "N100": -0.25, "N98": -0.27}, "spin_on_the_near_atoms_muB": 0.01, "shift_of_the_oxide's_bands_eV_by_distance_from_that_interface": {"5 Å": -0.03, "8 Å": -0.03, "11 Å": -0.02, "14 Å": -0.02, "17 Å": -0.01}}, "r²SCAN": {"oxide_edges_nearest_the_defect_in_the_clean_stack_eV": {"valence": -2.65, "conduction": 1.93}, "bader_charges": {"Si305": 3.16, "O290": -1.51, "N97": -1.91, "N100": -1.81, "N98": -1.93}, "their_changes_from_the_clean_stack": {"O290": -0.23, "N97": -0.27, "N100": -0.25, "N98": -0.28}, "spin_on_the_near_atoms_muB": 0.0, "shift_of_the_oxide's_bands_eV_by_distance_from_that_interface": {"5 Å": -0.04, "8 Å": -0.03, "11 Å": -0.03, "14 Å": -0.02, "17 Å": -0.01}}, "PBEsol": {"oxide_edges_nearest_the_defect_in_the_clean_stack_eV": {"valence": -2.3, "conduction": 1.67}, "bader_charges": {"Si305": 3.03, "O290": -1.46, "N97": -1.82, "N100": -1.72, "N98": -1.83}, "their_changes_from_the_clean_stack": {"O290": -0.24, "N97": -0.27, "N100": -0.25, "N98": -0.27}, "spin_on_the_near_atoms_muB": 0.0, "shift_of_the_oxide's_bands_eV_by_distance_from_that_interface": {"5 Å": -0.04, "8 Å": -0.03, "11 Å": -0.03, "14 Å": -0.02, "17 Å": -0.01}}}, "run_times": ["search of the defect's forms with the learned potential PET-MAD (304 atoms): 315 s on 16 vCPUs (Intel Xeon).", "relaxation with r²SCAN, 6 runs (304 atoms): 142 to 1,202 s each on 16 vCPUs (AMD EPYC, AMD EPYC 9755, Intel Xeon, Intel Xeon 6975P-C).", "single point with r²SCAN, 4 runs (304 atoms): 328 to 4,226 s each on 32 vCPUs (AMD EPYC, AMD EPYC 9755, Intel Xeon).", "relaxations with a learned potential, and not DFT (304 atoms): 9 s on one shared H100.", "single point with HSE06 (304 atoms): 545 s on one H200.", "run in the DFT code that needed a larger machine (304 atoms): 4,401 s on 60 vCPUs (AMD EPYC).", "single point with HSE06 (304 atoms): 864 s on one H100.", "single point with LAK, 2 runs (304 atoms): 719 to 3,511 s each on 32 vCPUs (AMD EPYC, AMD EPYC 9755).", "single point with PBEsol, 2 runs (304 atoms): 434 to 1,334 s each on 32 vCPUs (AMD EPYC, AMD EPYC 9755)."]}